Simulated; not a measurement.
{"formula": "BaIrO3", "space_group": "C2/m", "property": "a calculation that gave no result", "of": {"calculation": "a search for hops in a learned potential", "settings": {"ion": "O", "by": "vacancy"}}, "method": {"name": "a search for hops in a learned potential, for the crystal as relaxed in r²SCAN", "program": "UPET 0.3.1, and the DFT code"}, "notes": ["The remaining notes are on the crystal's structure and ground state.", "A real form can lie above another if it is made at high pressure or temperature. DFT can also misrank two forms, as r²SCAN puts rutile above anatase, and hcp Co above bcc.", "Without a U, r²SCAN can turn an insulating oxide or halide with moments into a metal.", "r²SCAN can give a metal moments that are too large, or that the real one lacks, and can choose the wrong order."], "caution": "The crystal's structure or ground state is in some doubt; see the notes after the results.", "structure": {"cell": {"a": 10.096, "b": 5.751, "c": 14.898, "beta": 103.36}, "sites": [["Ba", "4i", 0.1342, 0, 0.4265], ["Ba", "4i", 0.2709, 0, 0.7482], ["Ba", "4i", 0.3523, 0, 0.0763], ["Ir", "2a", 0, 0, 0], ["Ir", "2d", 0, 0.5, 0.5], ["Ir", "4i", 0.036, 0, 0.1742], ["Ir", "4i", 0.422, 0, 0.3257], ["O", "4i", 0.1428, 0, 0.9242], ["O", "4i", 0.2139, 0, 0.2705], ["O", "4i", 0.3856, 0, 0.5962], ["O", "8j", 0.0476, 0.2512, 0.762], ["O", "8j", 0.1024, 0.2313, 0.0938], ["O", "8j", 0.1141, 0.2602, 0.5837]], "relaxed_in": "r²SCAN", "starting_structure": "a measured one from the Crystallography Open Database"}, "ground_state": {"method": "r²SCAN", "program": "dft", "energy_above_hull_meV_per_atom": 11, "magnetic_order": "antiferromagnetic", "kind_of_order_is_decided_in_this_method": false}, "notes_on_the_results": {"notes": ["No barrier is given for O by vacancies, since the search in the learned potential failed to reach the saddle of a hop that may decide the barrier. So DFT had no sound path to calculate. The search ran in the learned potential PET-OMat, in a supercell of 90 atoms that repeats every 10.0 Å, with the crystal's lattice held. The vacancy and its saddles were then relaxed again in a cell of 270 atoms (16.9 Å), whose energies are given. The vacancy is lowest at O1. It is 0.05 eV higher at O6, 0.09 eV higher at O3, 0.14 eV higher at O5 and 0.55 eV higher at O2. Energies are counted from the vacancy's lowest form. The vacancy's lowest hops are one from O1 to O5, of 2.97 Å, with its saddle at 1.35 eV; one from O5 to O5, of 3.07 Å along [101], at 1.45 eV; one from O5 to O5, of 2.66 Å along b, at 1.71 eV; one from O1 to O4, of 2.79 Å, at 1.87 eV; one from O3 to O4, of 2.99 Å, at 1.97 eV. Of 37 candidate hops, 18 were followed to a saddle, and 1 of those proved to be several hops in a row. As the potential relaxes them, without DFT, the hops that it followed to a saddle cross the crystal along b at 1.97 eV, which is at best an upper limit. That figure doesn't count as a value. Halfway along, and roughly relaxed by the potential in the smaller cell, 2 hops whose saddles weren't reached lie at 1.23 eV and 1.56 eV. The search broke down there, so that is no result. Every barrier, place, length and energy here, but the perfect crystal's, comes from structures that the learned potential relaxed and DFT didn't. Fixed settings of the search for hops, unless a run says otherwise: BFGS relaxes the defect's forms to 0.015 eV/Å or for 150 steps, whichever comes first. Each hop is first relaxed halfway along, in up to 5 of the roomiest ways past the atoms in between. Only hops that may bear on a barrier, and a few more, get a band, by one of those ways. Another way gets one only if its middle lies below that band's top, so a lower way can be missed. A band starts with 5 to 9 images between its ends, and has springs of 1 eV/Å² and the improved tangent. FIRE moves it to 0.3 eV/Å or for 25 steps, and then, with its top image climbing and looser limits for the others, to 0.04 eV/Å or for 80 steps. A band that passes a resting place is split there. A top image that hasn't settled is then moved on its own, by BFGS. A hop is given up if its ends relax to other places, if over 0.12 eV/Å is left on its top image, or if an atom jumps over 2.2 Å between images. In a larger cell BFGS relaxes each form and saddle to 0.01 eV/Å or for 110 steps, with a saddle kept from moving along its unstable mode, or along its band if none is found. It counts as lost there if its fastest atom's distance to one of its 4 nearest neighbours changes by over 0.3 Å. Any band still running 120 minutes into the search is stopped, and so is any relaxation at 180 minutes. Fixed settings of the denser bands in PET-OMat: up to 12 hops that still have no saddle, and may decide the easiest path or the barrier that was asked for, get such bands from two starts, and keep the lower. Those have 7 to 35 images between their ends, whatever number the run has set, and springs of 5 eV/Å². FIRE moves them whole for up to 250 steps, and only then do their top images climb, by BFGS. They are given up 220 minutes into the search, and in this potential the search's other two limits on time are 180 minutes longer than usual. Within one search, any second potential only recalculates the energies, with no atom moved, and its figures aren't given here.", "The remaining notes are on the crystal's structure and ground state.", "The crystal lies 11 meV per atom above another structure of this formula, one from our own calculations in space group Pnma.", "The magnetic order is undecided, since the lowest states are too close to rank with confidence."]}, "run_times": {"this_calculation": ["The learned potential PET-OMat, relaxations and nudged elastic bands for a vacancy's hops, then single points of the smaller cell in MACE-MPA-0 (89 atoms, at least 18 paths, minima and saddles relaxed again with 269 atoms): 59 min on 16 vCPUs (AMD EPYC)."]}}